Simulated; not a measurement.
{"material": "amorphous Al₀.₈Sm₀.₂O₁.₅ on 4H-SiC", "family": "amorphous insulators on GaN and silicon carbide", "design": {"channel": "4H-SiC", "host": "Al", "guest": "Sm", "share": 0.2, "nitrogen": 0}, "what": "one periodic stack of amorphous Al₀.₈Sm₀.₂O₁.₅ and 4H-SiC(0001), with two interfaces", "formula": "Al35Sm9C120H24O78Si120", "method": "Quenched from the melt with the learned potential PET-MAD, and partly relaxed in r²SCAN (our DFT code) with the channel's inner planes held. The barriers use this stack's line-up, HSE06 edges for the channel, and dielectric-dependent PBE0 edges for the vibrating glass. The channel is two mirrored halves, whose backs are capped with hydrogen and face each other across a gap.", "check_against_measurements": {"summary": "Barriers for holes were compared with 18 photoemission values from three groups, mostly of simple oxides on GaN. A change of insulator within one group's values was 0.63 eV off, against 1.03 eV for predicting no change, but among the metal oxides alone it was hardly better than predicting no change. Barriers for electrons failed the same check (1.6 eV off, no better than no change), and oxynitrides, the interface's own dipole and the other properties are unchecked.", "properties": {"barrier for holes": {"bar": "missed, with an error in a change of 0.63 eV, where 0.5 was allowed and predicting no change gives 1.03", "least_change_taken_as_resolved": "0.65 eV"}}, "failed": {"barrier for electrons": "an error in a change of 1.63 eV, against a bar of 0.50 and 1.60 for predicting no change"}}, "known_limit": "Against 12 measured cases on GaN and SiC, ten of this method's conduction edges were within about 0.8 eV, as often high as low. MgO's was about 3 eV too low, and that of an oxide of Al and Ti 1.5 eV too high. So a change in the barrier for electrons between insulators was no better than predicting none. Where our DFT code holds a lanthanide's 4f shell in the core, it uses pslibrary's PAW files with an added f projector. That projector was set by agreement with VASP, so a repeat in VASP isn't wholly independent.", "caveats": ["The learned potential treated Sm as Y. DFT has Sm with its 4f shell in the core, so the edges leave out any 4f levels.", "By our own rule, a cell is partly crystallised if its cations' strongest Bragg peak is over half a perfect crystal's. Glassy ones have 0.15 to 0.4 of it, and some lie between.", "The hybrid's gaps of these glasses can miss those of real films by about 2 eV either way. Silica's is 9.9 eV against a measured 8.9 (Afanas'ev and Stesmans, 2000), and MgO's barriers on GaN are 2.3 eV for holes and 0.1 for electrons, against a measured 1.2 and 2.8 (Supardan and colleagues, 2019)."], "against_photoemission": "This very pair wasn't compared. In the check's Al₂O₃ on 4H-SiC, the insulator's conduction edge over the channel's valence edge is 0.82 eV below one group's measured value, and the barrier for holes is 0.71 eV above one group's measured value. This design may miss by another amount.", "quench_ps": 13.8, "partly_crystallised": false, "strongest_bragg_peak_of_the_cations": 0.194, "barriers_ev": {"electrons": 1.408, "holes": 2.222}, "r2scan_gap_at_one_k_point_ev": 2.315, "largest_force_left_ev_angstrom": 0.115, "structure_from_learned_potential": {"lattice_angstrom": [[9.228, 5.328, 0.0], [-9.228, 5.328, 0.0], [0.0, 0.0, 44.705]], "sites_fractional": [["Si", 0.004, 0.5122, 0.6163], ["Si", 0.1655, 0.8387, 0.6138], ["Si", 0.0059, 0.0085, 0.6125], ["Si", 0.1701, 0.3434, 0.6137], ["Si", 0.3375, 0.6713, 0.6136], ["Si", 0.3376, 0.1712, 0.6118], ["Si", 0.5011, 0.4965, 0.613], ["Si", 0.6682, 0.8405, 0.6132], ["Si", 0.4951, 0.9976, 0.6122], ["Si", 0.6711, 0.3334, 0.6152], ["Si", 0.8348, 0.6735, 0.6117], ["Si", 0.8386, 0.1695, 0.6138], ["C", 0.1691, 0.6729, 0.6002], ["C", 0.3307, 0.0019, 0.5985], ["C", 0.1707, 0.1754, 0.5989], ["C", 0.3369, 0.5032, 0.5994], ["C", 0.5018, 0.8356, 0.5984], ["C", 0.5057, 0.3341, 0.5988], ["C", 0.6652, 0.6695, 0.5999], ["C", 0.8374, 0.0039, 0.5989], ["C", 0.6687, 0.1664, 0.6003], ["C", 0.8352, 0.5038, 0.6003], ["C", 0.002, 0.8397, 0.5986], ["C", 0.0017, 0.3418, 0.6009], ["Si", 0.1667, 0.6677, 0.5574], ["Si", 0.3323, 0.9997, 0.5565], ["Si", 0.1672, 0.1685, 0.5566], ["Si", 0.3338, 0.5002, 0.5569], ["Si", 0.5002, 0.8335, 0.5566], ["Si", 0.5013, 0.3334, 0.5567], ["Si", 0.6659, 0.667, 0.5569], ["Si", 0.8339, 0.0006, 0.5567], ["Si", 0.6672, 0.1667, 0.5573], ["Si", 0.8338, 0.5001, 0.5574], ["Si", 0.0007, 0.8346, 0.5565], ["Si", 0.0002, 0.3354, 0.5575], ["C", 0.1667, 0.5, 0.5427], ["C", 0.3333, 0.8333, 0.5427], ["C", 0.1667, 1.0, 0.5427], ["C", 0.3333, 0.3333, 0.5427], ["C", 0.5, 0.6667, 0.5427], ["C", 0.5, 0.1667, 0.5427], ["C", 0.6667, 0.5, 0.5427], ["C", 0.8333, 0.8333, 0.5427], ["C", 0.6667, 1.0, 0.5427], ["C", 0.8333, 0.3333, 0.5427], ["C", 0.0, 0.6667, 0.5427], ["C", 0.0, 0.1667, 0.5427], ["Si", 0.1667, 0.5, 0.5004], ["Si", 0.3333, 0.8333, 0.5004], ["Si", 0.1667, 1.0, 0.5004], ["Si", 0.3333, 0.3333, 0.5004], ["Si", 0.5, 0.6667, 0.5004], ["Si", 0.5, 0.1667, 0.5004], ["Si", 0.6667, 0.5, 0.5004], ["Si", 0.8333, 0.8333, 0.5004], ["Si", 0.6667, 1.0, 0.5004], ["Si", 0.8333, 0.3333, 0.5004], ["Si", 0.0, 0.6667, 0.5004], ["Si", 0.0, 0.1667, 0.5004], ["C", 0.1667, 0.6667, 0.4863], ["C", 0.3333, 0.0, 0.4863], ["C", 0.1667, 0.1667, 0.4863], ["C", 0.3333, 0.5, 0.4863], ["C", 0.5, 0.8333, 0.4863], ["C", 0.5, 0.3333, 0.4863], ["C", 0.6667, 0.6667, 0.4863], ["C", 0.8333, 0.0, 0.4863], ["C", 0.6667, 0.1667, 0.4863], ["C", 0.8333, 0.5, 0.4863], ["C", 0.0, 0.8333, 0.4863], ["C", 0.0, 0.3333, 0.4863], ["Si", 0.1667, 0.6667, 0.444], ["Si", 0.3333, 0.0, 0.444], ["Si", 0.1667, 0.1667, 0.444], ["Si", 0.3333, 0.5, 0.444], ["Si", 0.5, 0.8333, 0.444], ["Si", 0.5, 0.3333, 0.444], ["Si", 0.6667, 0.6667, 0.444], ["Si", 0.8333, 0.0, 0.444], ["Si", 0.6667, 0.1667, 0.444], ["Si", 0.8333, 0.5, 0.444], ["Si", 0.0, 0.8333, 0.444], ["Si", 0.0, 0.3333, 0.444], ["C", 1.0, 0.5, 0.4301], ["C", 0.1667, 0.8333, 0.4301], ["C", 0.0, 0.0, 0.4301], ["C", 0.1667, 0.3333, 0.4301], ["C", 0.3333, 0.6667, 0.4301], ["C", 0.3333, 0.1667, 0.4301], ["C", 0.5, 0.5, 0.4301], ["C", 0.6667, 0.8333, 0.4301], ["C", 0.5, 1.0, 0.4301], ["C", 0.6667, 0.3333, 0.4301], ["C", 0.8333, 0.6667, 0.4301], ["C", 0.8333, 0.1667, 0.4301], ["Si", 1.0, 0.5, 0.3877], ["Si", 0.1667, 0.8333, 0.3877], ["Si", 0.0, 0.0, 0.3877], ["Si", 0.1667, 0.3333, 0.3877], ["Si", 0.3333, 0.6667, 0.3877], ["Si", 0.3333, 0.1667, 0.3877], ["Si", 0.5, 0.5, 0.3877], ["Si", 0.6667, 0.8333, 0.3877], ["Si", 0.5, 1.0, 0.3877], ["Si", 0.6667, 0.3333, 0.3877], ["Si", 0.8333, 0.6667, 0.3877], ["Si", 0.8333, 0.1667, 0.3877], ["C", 0.1667, 0.6667, 0.3736], ["C", 0.3333, 0.0, 0.3736], ["C", 0.1667, 0.1667, 0.3736], ["C", 0.3333, 0.5, 0.3736], ["C", 0.5, 0.8333, 0.3736], ["C", 0.5, 0.3333, 0.3736], ["C", 0.6667, 0.6667, 0.3736], ["C", 0.8333, 0.0, 0.3736], ["C", 0.6667, 0.1667, 0.3736], ["C", 0.8333, 0.5, 0.3736], ["C", 0.0, 0.8333, 0.3736], ["C", 0.0, 0.3333, 0.3736], ["H", 0.1667, 0.6667, 0.3497], ["H", 0.3333, 0.0, 0.3497], ["H", 0.1667, 0.1667, 0.3497], ["H", 0.3333, 0.5, 0.3497], ["H", 0.5, 0.8333, 0.3497], ["H", 0.5, 0.3333, 0.3497], ["H", 0.6667, 0.6667, 0.3497], ["H", 0.8333, 0.0, 0.3497], ["H", 0.6667, 0.1667, 0.3497], ["H", 0.8333, 0.5, 0.3497], ["H", 0.0, 0.8333, 0.3497], ["H", 0.0, 0.3333, 0.3497], ["Si", 0.0037, 0.5066, 0.9976], ["Si", 0.1636, 0.8368, 0.0041], ["Si", 0.9976, 0.0004, 0.9989], ["Si", 0.1691, 0.3368, 0.0008], ["Si", 0.3386, 0.6683, 0.9995], ["Si", 0.3283, 0.1635, 0.0015], ["Si", 0.5023, 0.5056, 0.0016], ["Si", 0.6689, 0.8374, 0.0007], ["Si", 0.4933, 0.995, 0.0009], ["Si", 0.6583, 0.3344, 0.9967], ["Si", 0.8382, 0.6703, 0.0018], ["Si", 0.8364, 0.1742, 0.9976], ["C", 0.1703, 0.6692, 0.0133], ["C", 0.3329, 0.0012, 0.0159], ["C", 0.1639, 0.1662, 0.0141], ["C", 0.3364, 0.5042, 0.015], ["C", 0.5017, 0.834, 0.0143], ["C", 0.4963, 0.3348, 0.0136], ["C", 0.6701, 0.6706, 0.0143], ["C", 0.8327, 0.0045, 0.0133], ["C", 0.6631, 0.1681, 0.0113], ["C", 0.8318, 0.4982, 0.0123], ["C", 0.9977, 0.8358, 0.0161], ["C", 0.0015, 0.3394, 0.0131], ["Si", 0.1672, 0.666, 0.0562], ["Si", 0.3337, 0.0005, 0.0574], ["Si", 0.1658, 0.1663, 0.0563], ["Si", 0.3338, 0.5008, 0.0568], ["Si", 0.5004, 0.8334, 0.0567], ["Si", 0.4995, 0.3336, 0.0563], ["Si", 0.6675, 0.6677, 0.0568], ["Si", 0.8333, 0.0012, 0.0559], ["Si", 0.6664, 0.1674, 0.0552], ["Si", 0.833, 0.4987, 0.0556], ["Si", 0.9991, 0.8339, 0.0574], ["Si", 0.9999, 0.3346, 0.0557], ["C", 0.1667, 0.5, 0.0703], ["C", 0.3333, 0.8333, 0.0703], ["C", 0.1667, 1.0, 0.0703], ["C", 0.3333, 0.3333, 0.0703], ["C", 0.5, 0.6667, 0.0703], ["C", 0.5, 0.1667, 0.0703], ["C", 0.6667, 0.5, 0.0703], ["C", 0.8333, 0.8333, 0.0703], ["C", 0.6667, 1.0, 0.0703], ["C", 0.8333, 0.3333, 0.0703], ["C", 0.0, 0.6667, 0.0703], ["C", 0.0, 0.1667, 0.0703], ["Si", 0.1667, 0.5, 0.1126], ["Si", 0.3333, 0.8333, 0.1126], ["Si", 0.1667, 1.0, 0.1126], ["Si", 0.3333, 0.3333, 0.1126], ["Si", 0.5, 0.6667, 0.1126], ["Si", 0.5, 0.1667, 0.1126], ["Si", 0.6667, 0.5, 0.1126], ["Si", 0.8333, 0.8333, 0.1126], ["Si", 0.6667, 1.0, 0.1126], ["Si", 0.8333, 0.3333, 0.1126], ["Si", 0.0, 0.6667, 0.1126], ["Si", 0.0, 0.1667, 0.1126], ["C", 0.1667, 0.6667, 0.1268], ["C", 0.3333, 0.0, 0.1268], ["C", 0.1667, 0.1667, 0.1268], ["C", 0.3333, 0.5, 0.1268], ["C", 0.5, 0.8333, 0.1268], ["C", 0.5, 0.3333, 0.1268], ["C", 0.6667, 0.6667, 0.1268], ["C", 0.8333, 0.0, 0.1268], ["C", 0.6667, 0.1667, 0.1268], ["C", 0.8333, 0.5, 0.1268], ["C", 0.0, 0.8333, 0.1268], ["C", 0.0, 0.3333, 0.1268], ["Si", 0.1667, 0.6667, 0.169], ["Si", 0.3333, 0.0, 0.169], ["Si", 0.1667, 0.1667, 0.169], ["Si", 0.3333, 0.5, 0.169], ["Si", 0.5, 0.8333, 0.169], ["Si", 0.5, 0.3333, 0.169], ["Si", 0.6667, 0.6667, 0.169], ["Si", 0.8333, 0.0, 0.169], ["Si", 0.6667, 0.1667, 0.169], ["Si", 0.8333, 0.5, 0.169], ["Si", 0.0, 0.8333, 0.169], ["Si", 0.0, 0.3333, 0.169], ["C", 1.0, 0.5, 0.1829], ["C", 0.1667, 0.8333, 0.1829], ["C", 0.0, 0.0, 0.1829], ["C", 0.1667, 0.3333, 0.1829], ["C", 0.3333, 0.6667, 0.1829], ["C", 0.3333, 0.1667, 0.1829], ["C", 0.5, 0.5, 0.1829], ["C", 0.6667, 0.8333, 0.1829], ["C", 0.5, 1.0, 0.1829], ["C", 0.6667, 0.3333, 0.1829], ["C", 0.8333, 0.6667, 0.1829], ["C", 0.8333, 0.1667, 0.1829], ["Si", 1.0, 0.5, 0.2253], ["Si", 0.1667, 0.8333, 0.2253], ["Si", 0.0, 0.0, 0.2253], ["Si", 0.1667, 0.3333, 0.2253], ["Si", 0.3333, 0.6667, 0.2253], ["Si", 0.3333, 0.1667, 0.2253], ["Si", 0.5, 0.5, 0.2253], ["Si", 0.6667, 0.8333, 0.2253], ["Si", 0.5, 1.0, 0.2253], ["Si", 0.6667, 0.3333, 0.2253], ["Si", 0.8333, 0.6667, 0.2253], ["Si", 0.8333, 0.1667, 0.2253], ["C", 0.1667, 0.6667, 0.2394], ["C", 0.3333, 0.0, 0.2394], ["C", 0.1667, 0.1667, 0.2394], ["C", 0.3333, 0.5, 0.2394], ["C", 0.5, 0.8333, 0.2394], ["C", 0.5, 0.3333, 0.2394], ["C", 0.6667, 0.6667, 0.2394], ["C", 0.8333, 0.0, 0.2394], ["C", 0.6667, 0.1667, 0.2394], ["C", 0.8333, 0.5, 0.2394], ["C", 0.0, 0.8333, 0.2394], ["C", 0.0, 0.3333, 0.2394], ["H", 0.1667, 0.6667, 0.2633], ["H", 0.3333, 0.0, 0.2633], ["H", 0.1667, 0.1667, 0.2633], ["H", 0.3333, 0.5, 0.2633], ["H", 0.5, 0.8333, 0.2633], ["H", 0.5, 0.3333, 0.2633], ["H", 0.6667, 0.6667, 0.2633], ["H", 0.8333, 0.0, 0.2633], ["H", 0.6667, 0.1667, 0.2633], ["H", 0.8333, 0.5, 0.2633], ["H", 0.0, 0.8333, 0.2633], ["H", 0.0, 0.3333, 0.2633], ["Al", 0.3111, 0.9738, 0.9444], ["Al", 0.0808, 0.8069, 0.8379], ["O", 0.2518, 0.8724, 0.8598], ["O", 0.0829, 0.3887, 0.723], ["Al", 0.8227, 0.6562, 0.8865], ["Al", 0.8912, 0.2772, 0.7354], ["O", 0.7319, 0.7094, 0.8024], ["O", 0.3109, 0.9937, 0.6985], ["O", 0.6189, 0.8018, 0.8488], ["Al", 0.9094, 0.5494, 0.7274], ["O", 0.7488, 0.1201, 0.7521], ["Al", 0.4191, 0.031, 0.8478], ["O", 0.9297, 0.806, 0.8588], ["O", 0.7238, 0.5245, 0.8597], ["O", 0.0177, 0.6276, 0.8218], ["O", 0.8962, 0.6482, 0.7601], ["O", 0.8021, 0.9684, 0.8838], ["O", 0.3665, 0.6675, 0.9621], ["Al", 0.185, 0.0248, 0.6714], ["O", 0.7163, 0.6964, 0.9106], ["Al", 0.9053, 0.1972, 0.8165], ["O", 0.8936, 0.9116, 0.7542], ["O", 0.2502, 0.4978, 0.9121], ["O", 0.563, 0.0377, 0.8701], ["O", 0.2091, 0.8183, 0.9207], ["O", 0.4004, 0.7921, 0.7062], ["O", 0.1296, 0.5902, 0.8752], ["O", 0.4193, 0.4966, 0.6995], ["O", 0.629, 0.076, 0.6926], ["Al", 0.6891, 0.6738, 0.9477], ["O", 0.1672, 0.3524, 0.6512], ["O", 0.8432, 0.6893, 0.6481], ["O", 0.0145, 0.5444, 0.6535], ["O", 0.0374, 0.9088, 0.7008], ["O", 0.9589, 0.3505, 0.8403], ["Al", 0.3365, 0.4829, 0.9437], ["O", 0.6256, 0.336, 0.9607], ["O", 0.091, 0.6873, 0.7114], ["O", 0.4506, 0.1183, 0.9196], ["O", 0.4848, 0.4787, 0.8219], ["Al", 0.4627, 0.2713, 0.9391], ["O", 0.4363, 0.7869, 0.9017], ["Sm", 0.0659, 0.0613, 0.788], ["Al", 0.1009, 0.5297, 0.8384], ["O", 0.377, 0.3213, 0.7492], ["O", 0.5072, 0.2777, 0.7011], ["Al", 0.6101, 0.8987, 0.8811], ["O", 0.3716, 0.3501, 0.9219], ["O", 0.2948, 0.1823, 0.8032], ["Sm", 0.6636, 0.6515, 0.6812], ["O", 0.7291, 0.1671, 0.8122], ["Sm", 0.5719, 0.8389, 0.738], ["Al", 0.8201, 0.8946, 0.85], ["Al", 0.3727, 0.2965, 0.8344], ["O", 0.4664, 0.9767, 0.6473], ["O", 0.5611, 0.8851, 0.7827], ["Al", 0.6703, 0.5465, 0.8233], ["O", 0.4856, 0.1217, 0.7612], ["O", 0.503, 0.4741, 0.6496], ["O", 0.1424, 0.8453, 0.6516], ["O", 0.8447, 0.6801, 0.9645], ["Al", 0.3999, 0.1814, 0.7347], ["O", 0.1355, 0.9128, 0.8065], ["O", 0.6412, 0.6452, 0.7392], ["Al", 0.161, 0.8764, 0.7219], ["O", 0.9887, 0.9921, 0.9632], ["O", 0.1927, 0.3565, 0.9656], ["Al", 0.978, 0.6784, 0.6713], ["Sm", 0.7211, 0.3116, 0.8482], ["O", 0.6572, 0.8203, 0.9622], ["O", 0.2106, 0.1934, 0.6908], ["O", 0.4742, 0.2171, 0.8508], ["O", 0.6442, 0.9967, 0.9224], ["O", 0.7332, 0.4409, 0.8057], ["Al", 0.0576, 0.1927, 0.6719], ["Al", 0.9025, 0.5395, 0.7899], ["O", 0.2436, 0.5717, 0.814], ["Al", 0.3221, 0.0408, 0.7882], ["Al", 0.9146, 0.9574, 0.7163], ["Al", 0.4579, 0.4984, 0.7384], ["O", 0.3294, 0.1383, 0.9648], ["O", 0.4344, 0.0019, 0.8104], ["Al", 0.4388, 0.9445, 0.6846], ["O", 0.7668, 0.2917, 0.8976], ["O", 0.8125, 0.3613, 0.7132], ["Al", 0.6634, 0.2667, 0.6882], ["O", 0.1515, 0.8494, 0.968], ["O", 0.6791, 0.3269, 0.6515], ["Sm", 0.4835, 0.688, 0.8097], ["O", 0.3974, 0.6025, 0.7586], ["O", 0.4499, 0.9497, 0.9645], ["O", 0.7336, 0.8689, 0.7025], ["O", 0.3376, 0.6664, 0.6493], ["Al", 0.5015, 0.8375, 0.941], ["O", 0.3373, 0.1699, 0.6487], ["O", 0.9256, 0.1176, 0.701], ["Al", 0.029, 0.7031, 0.9425], ["Al", 0.613, 0.13, 0.9062], ["Sm", 0.1694, 0.4571, 0.7694], ["Al", 0.2272, 0.3333, 0.8953], ["Al", 0.2622, 0.7576, 0.8891], ["O", 0.0324, 0.2485, 0.7869], ["Al", 0.7865, 0.7264, 0.7647], ["O", 0.9119, 0.0358, 0.8245], ["O", 0.6758, 0.8555, 0.65], ["O", 0.2198, 0.0059, 0.7517], ["Sm", 0.2298, 0.565, 0.6888], ["Sm", 0.9998, 0.4226, 0.9127], ["O", 0.2527, 0.2976, 0.8597], ["Al", 0.3905, 0.3287, 0.6774], ["O", 0.8506, 0.1887, 0.9619], ["O", 0.5164, 0.529, 0.9638], ["O", 0.9319, 0.6199, 0.9102], ["O", 0.0168, 0.5402, 0.9607], ["Al", 0.7485, 0.0137, 0.6762], ["O", 0.8586, 0.1601, 0.6506], ["O", 0.9537, 0.452, 0.7627], ["O", 0.8315, 0.6078, 0.6991], ["Al", 0.609, 0.0747, 0.7822], ["O", 0.0303, 0.0327, 0.6498], ["O", 0.0423, 0.2402, 0.9064], ["Sm", 0.8843, 0.0537, 0.9288]]}, "structure_after_r2scan": {"lattice_angstrom": [[9.228, 5.328, 0.0], [-9.228, 5.328, 0.0], [0.0, 0.0, 44.705]], "sites_fractional": [["Si", 0.0028, 0.5084, 0.6155], ["Si", 0.1646, 0.8348, 0.6131], ["Si", 0.004, 0.0043, 0.6119], ["Si", 0.1678, 0.3389, 0.6131], ["Si", 0.3371, 0.6685, 0.6129], ["Si", 0.3356, 0.1673, 0.6114], ["Si", 0.497, 0.4915, 0.6125], ["Si", 0.6668, 0.8377, 0.6125], ["Si", 0.4936, 0.9948, 0.6118], ["Si", 0.6692, 0.3303, 0.6149], ["Si", 0.8337, 0.67, 0.6113], ["Si", 0.8369, 0.1661, 0.6134], ["C", 0.1684, 0.6698, 0.5997], ["C", 0.3296, 0.9992, 0.5981], ["C", 0.1693, 0.1721, 0.5986], ["C", 0.3346, 0.4998, 0.5989], ["C", 0.5008, 0.8336, 0.5978], ["C", 0.5039, 0.3307, 0.5985], ["C", 0.6633, 0.6659, 0.5999], ["C", 0.8364, 0.0013, 0.5984], ["C", 0.6673, 0.1637, 0.6002], ["C", 0.8337, 0.5006, 0.6], ["C", 0.0007, 0.8363, 0.5981], ["C", 0.0, 0.3384, 0.6005], ["Si", 0.1667, 0.6673, 0.5572], ["Si", 0.332, 0.9992, 0.5564], ["Si", 0.1672, 0.168, 0.5566], ["Si", 0.3334, 0.4996, 0.5568], ["Si", 0.5001, 0.8331, 0.5564], ["Si", 0.501, 0.3326, 0.5566], ["Si", 0.6654, 0.6663, 0.557], ["Si", 0.8338, 0.0002, 0.5565], ["Si", 0.6669, 0.1661, 0.5573], ["Si", 0.8334, 0.4994, 0.5573], ["Si", 0.0005, 0.8341, 0.5563], ["Si", 0.9998, 0.3347, 0.5574], ["C", 0.1667, 0.5, 0.5427], ["C", 0.3333, 0.8333, 0.5427], ["C", 0.1667, 1.0, 0.5427], ["C", 0.3333, 0.3333, 0.5427], ["C", 0.5, 0.6667, 0.5427], ["C", 0.5, 0.1667, 0.5427], ["C", 0.6667, 0.5, 0.5427], ["C", 0.8333, 0.8333, 0.5427], ["C", 0.6667, 1.0, 0.5427], ["C", 0.8333, 0.3333, 0.5427], ["C", 0.0, 0.6667, 0.5427], ["C", 0.0, 0.1667, 0.5427], ["Si", 0.1667, 0.5, 0.5004], ["Si", 0.3333, 0.8333, 0.5004], ["Si", 0.1667, 1.0, 0.5004], ["Si", 0.3333, 0.3333, 0.5004], ["Si", 0.5, 0.6667, 0.5004], ["Si", 0.5, 0.1667, 0.5004], ["Si", 0.6667, 0.5, 0.5004], ["Si", 0.8333, 0.8333, 0.5004], ["Si", 0.6667, 1.0, 0.5004], ["Si", 0.8333, 0.3333, 0.5004], ["Si", 0.0, 0.6667, 0.5004], ["Si", 0.0, 0.1667, 0.5004], ["C", 0.1667, 0.6667, 0.4863], ["C", 0.3333, 0.0, 0.4863], ["C", 0.1667, 0.1667, 0.4863], ["C", 0.3333, 0.5, 0.4863], ["C", 0.5, 0.8333, 0.4863], ["C", 0.5, 0.3333, 0.4863], ["C", 0.6667, 0.6667, 0.4863], ["C", 0.8333, 0.0, 0.4863], ["C", 0.6667, 0.1667, 0.4863], ["C", 0.8333, 0.5, 0.4863], ["C", 0.0, 0.8333, 0.4863], ["C", 0.0, 0.3333, 0.4863], ["Si", 0.1667, 0.6667, 0.444], ["Si", 0.3333, 0.0, 0.444], ["Si", 0.1667, 0.1667, 0.444], ["Si", 0.3333, 0.5, 0.444], ["Si", 0.5, 0.8333, 0.444], ["Si", 0.5, 0.3333, 0.444], ["Si", 0.6667, 0.6667, 0.444], ["Si", 0.8333, 0.0, 0.444], ["Si", 0.6667, 0.1667, 0.444], ["Si", 0.8333, 0.5, 0.444], ["Si", 0.0, 0.8333, 0.444], ["Si", 0.0, 0.3333, 0.444], ["C", 1.0, 0.5, 0.4301], ["C", 0.1667, 0.8333, 0.4301], ["C", 0.0, 0.0, 0.4301], ["C", 0.1667, 0.3333, 0.4301], ["C", 0.3333, 0.6667, 0.4301], ["C", 0.3333, 0.1667, 0.4301], ["C", 0.5, 0.5, 0.4301], ["C", 0.6667, 0.8333, 0.4301], ["C", 0.5, 1.0, 0.4301], ["C", 0.6667, 0.3333, 0.4301], ["C", 0.8333, 0.6667, 0.4301], ["C", 0.8333, 0.1667, 0.4301], ["Si", 1.0, 0.5, 0.3877], ["Si", 0.1667, 0.8333, 0.3877], ["Si", 0.0, 0.0, 0.3877], ["Si", 0.1667, 0.3333, 0.3877], ["Si", 0.3333, 0.6667, 0.3877], ["Si", 0.3333, 0.1667, 0.3877], ["Si", 0.5, 0.5, 0.3877], ["Si", 0.6667, 0.8333, 0.3877], ["Si", 0.5, 1.0, 0.3877], ["Si", 0.6667, 0.3333, 0.3877], ["Si", 0.8333, 0.6667, 0.3877], ["Si", 0.8333, 0.1667, 0.3877], ["C", 0.1667, 0.6667, 0.3736], ["C", 0.3333, 0.0, 0.3736], ["C", 0.1667, 0.1667, 0.3736], ["C", 0.3333, 0.5, 0.3736], ["C", 0.5, 0.8333, 0.3736], ["C", 0.5, 0.3333, 0.3736], ["C", 0.6667, 0.6667, 0.3736], ["C", 0.8333, 0.0, 0.3736], ["C", 0.6667, 0.1667, 0.3736], ["C", 0.8333, 0.5, 0.3736], ["C", 0.0, 0.8333, 0.3736], ["C", 0.0, 0.3333, 0.3736], ["H", 0.1667, 0.6667, 0.3497], ["H", 0.3333, 0.0, 0.3497], ["H", 0.1667, 0.1667, 0.3497], ["H", 0.3333, 0.5, 0.3497], ["H", 0.5, 0.8333, 0.3497], ["H", 0.5, 0.3333, 0.3497], ["H", 0.6667, 0.6667, 0.3497], ["H", 0.8333, 0.0, 0.3497], ["H", 0.6667, 0.1667, 0.3497], ["H", 0.8333, 0.5, 0.3497], ["H", 0.0, 0.8333, 0.3497], ["H", 0.0, 0.3333, 0.3497], ["Si", 0.0026, 0.5042, 0.9984], ["Si", 0.1627, 0.8335, 0.004], ["Si", 0.9986, 0.9971, 0.9993], ["Si", 0.168, 0.3336, 0.0006], ["Si", 0.3368, 0.6643, 0.9996], ["Si", 0.3279, 0.16, 0.0014], ["Si", 0.5007, 0.5015, 0.0017], ["Si", 0.6677, 0.8333, 0.0006], ["Si", 0.4924, 0.9914, 0.0008], ["Si", 0.658, 0.331, 0.9968], ["Si", 0.8372, 0.6671, 0.0019], ["Si", 0.8362, 0.1724, 0.9972], ["C", 0.1698, 0.6671, 0.0137], ["C", 0.3322, 0.998, 0.0159], ["C", 0.1643, 0.1644, 0.0141], ["C", 0.335, 0.5005, 0.015], ["C", 0.501, 0.831, 0.0143], ["C", 0.4958, 0.3316, 0.0137], ["C", 0.6689, 0.6672, 0.0144], ["C", 0.8325, 0.002, 0.0128], ["C", 0.6626, 0.1648, 0.0111], ["C", 0.8306, 0.4955, 0.0126], ["C", 0.9972, 0.8323, 0.0163], ["C", 0.001, 0.3367, 0.0131], ["Si", 0.1674, 0.6658, 0.0562], ["Si", 0.3334, 0.9999, 0.0573], ["Si", 0.1659, 0.166, 0.0562], ["Si", 0.3335, 0.5002, 0.0567], ["Si", 0.5003, 0.8329, 0.0565], ["Si", 0.4991, 0.3329, 0.0562], ["Si", 0.6673, 0.6671, 0.0567], ["Si", 0.8332, 0.0007, 0.0556], ["Si", 0.6661, 0.1665, 0.0551], ["Si", 0.8326, 0.4981, 0.0556], ["Si", 0.999, 0.8333, 0.0573], ["Si", 0.9998, 0.3341, 0.0556], ["C", 0.1667, 0.5, 0.0703], ["C", 0.3333, 0.8333, 0.0703], ["C", 0.1667, 1.0, 0.0703], ["C", 0.3333, 0.3333, 0.0703], ["C", 0.5, 0.6667, 0.0703], ["C", 0.5, 0.1667, 0.0703], ["C", 0.6667, 0.5, 0.0703], ["C", 0.8333, 0.8333, 0.0703], ["C", 0.6667, 1.0, 0.0703], ["C", 0.8333, 0.3333, 0.0703], ["C", 0.0, 0.6667, 0.0703], ["C", 0.0, 0.1667, 0.0703], ["Si", 0.1667, 0.5, 0.1126], ["Si", 0.3333, 0.8333, 0.1126], ["Si", 0.1667, 1.0, 0.1126], ["Si", 0.3333, 0.3333, 0.1126], ["Si", 0.5, 0.6667, 0.1126], ["Si", 0.5, 0.1667, 0.1126], ["Si", 0.6667, 0.5, 0.1126], ["Si", 0.8333, 0.8333, 0.1126], ["Si", 0.6667, 1.0, 0.1126], ["Si", 0.8333, 0.3333, 0.1126], ["Si", 0.0, 0.6667, 0.1126], ["Si", 0.0, 0.1667, 0.1126], ["C", 0.1667, 0.6667, 0.1268], ["C", 0.3333, 0.0, 0.1268], ["C", 0.1667, 0.1667, 0.1268], ["C", 0.3333, 0.5, 0.1268], ["C", 0.5, 0.8333, 0.1268], ["C", 0.5, 0.3333, 0.1268], ["C", 0.6667, 0.6667, 0.1268], ["C", 0.8333, 0.0, 0.1268], ["C", 0.6667, 0.1667, 0.1268], ["C", 0.8333, 0.5, 0.1268], ["C", 0.0, 0.8333, 0.1268], ["C", 0.0, 0.3333, 0.1268], ["Si", 0.1667, 0.6667, 0.169], ["Si", 0.3333, 0.0, 0.169], ["Si", 0.1667, 0.1667, 0.169], ["Si", 0.3333, 0.5, 0.169], ["Si", 0.5, 0.8333, 0.169], ["Si", 0.5, 0.3333, 0.169], ["Si", 0.6667, 0.6667, 0.169], ["Si", 0.8333, 0.0, 0.169], ["Si", 0.6667, 0.1667, 0.169], ["Si", 0.8333, 0.5, 0.169], ["Si", 0.0, 0.8333, 0.169], ["Si", 0.0, 0.3333, 0.169], ["C", 1.0, 0.5, 0.1829], ["C", 0.1667, 0.8333, 0.1829], ["C", 0.0, 0.0, 0.1829], ["C", 0.1667, 0.3333, 0.1829], ["C", 0.3333, 0.6667, 0.1829], ["C", 0.3333, 0.1667, 0.1829], ["C", 0.5, 0.5, 0.1829], ["C", 0.6667, 0.8333, 0.1829], ["C", 0.5, 1.0, 0.1829], ["C", 0.6667, 0.3333, 0.1829], ["C", 0.8333, 0.6667, 0.1829], ["C", 0.8333, 0.1667, 0.1829], ["Si", 1.0, 0.5, 0.2253], ["Si", 0.1667, 0.8333, 0.2253], ["Si", 0.0, 0.0, 0.2253], ["Si", 0.1667, 0.3333, 0.2253], ["Si", 0.3333, 0.6667, 0.2253], ["Si", 0.3333, 0.1667, 0.2253], ["Si", 0.5, 0.5, 0.2253], ["Si", 0.6667, 0.8333, 0.2253], ["Si", 0.5, 1.0, 0.2253], ["Si", 0.6667, 0.3333, 0.2253], ["Si", 0.8333, 0.6667, 0.2253], ["Si", 0.8333, 0.1667, 0.2253], ["C", 0.1667, 0.6667, 0.2394], ["C", 0.3333, 0.0, 0.2394], ["C", 0.1667, 0.1667, 0.2394], ["C", 0.3333, 0.5, 0.2394], ["C", 0.5, 0.8333, 0.2394], ["C", 0.5, 0.3333, 0.2394], ["C", 0.6667, 0.6667, 0.2394], ["C", 0.8333, 0.0, 0.2394], ["C", 0.6667, 0.1667, 0.2394], ["C", 0.8333, 0.5, 0.2394], ["C", 0.0, 0.8333, 0.2394], ["C", 0.0, 0.3333, 0.2394], ["H", 0.1667, 0.6667, 0.2633], ["H", 0.3333, 0.0, 0.2633], ["H", 0.1667, 0.1667, 0.2633], ["H", 0.3333, 0.5, 0.2633], ["H", 0.5, 0.8333, 0.2633], ["H", 0.5, 0.3333, 0.2633], ["H", 0.6667, 0.6667, 0.2633], ["H", 0.8333, 0.0, 0.2633], ["H", 0.6667, 0.1667, 0.2633], ["H", 0.8333, 0.5, 0.2633], ["H", 0.0, 0.8333, 0.2633], ["H", 0.0, 0.3333, 0.2633], ["Al", 0.3079, 0.9649, 0.9445], ["Al", 0.0756, 0.7865, 0.8383], ["O", 0.2472, 0.8543, 0.86], ["O", 0.0662, 0.364, 0.7218], ["Al", 0.817, 0.6442, 0.8867], ["Al", 0.8791, 0.2635, 0.7359], ["O", 0.7268, 0.691, 0.8012], ["O", 0.3064, 0.9846, 0.698], ["O", 0.6177, 0.7825, 0.8505], ["Al", 0.9059, 0.5353, 0.7269], ["O", 0.7378, 0.103, 0.7515], ["Al", 0.4136, 0.0128, 0.8482], ["O", 0.9265, 0.7918, 0.859], ["O", 0.7174, 0.5142, 0.8596], ["O", 0.0071, 0.6052, 0.8226], ["O", 0.8937, 0.6332, 0.7597], ["O", 0.8, 0.9622, 0.8833], ["O", 0.363, 0.6599, 0.9623], ["Al", 0.1803, 0.0149, 0.6709], ["O", 0.7124, 0.6887, 0.9106], ["Al", 0.8999, 0.1775, 0.8173], ["O", 0.881, 0.8896, 0.7521], ["O", 0.2561, 0.4892, 0.9113], ["O", 0.5589, 0.0216, 0.8703], ["O", 0.2073, 0.8067, 0.9209], ["O", 0.3932, 0.7845, 0.7054], ["O", 0.1239, 0.5751, 0.8756], ["O", 0.4089, 0.4779, 0.6995], ["O", 0.6255, 0.0668, 0.6914], ["Al", 0.6866, 0.6659, 0.9478], ["O", 0.1629, 0.3431, 0.6506], ["O", 0.8443, 0.6835, 0.6476], ["O", 0.0136, 0.5385, 0.6526], ["O", 0.0333, 0.8929, 0.6997], ["O", 0.9568, 0.3293, 0.8413], ["Al", 0.3366, 0.4728, 0.9435], ["O", 0.626, 0.3306, 0.9608], ["O", 0.0889, 0.674, 0.7113], ["O", 0.4465, 0.1067, 0.9196], ["O", 0.4796, 0.4563, 0.821], ["Al", 0.464, 0.2619, 0.9391], ["O", 0.4318, 0.7727, 0.902], ["Sm", 0.0563, 0.0369, 0.787], ["Al", 0.0933, 0.5097, 0.8391], ["O", 0.3666, 0.3044, 0.749], ["O", 0.501, 0.2653, 0.7009], ["Al", 0.6069, 0.8832, 0.8818], ["O", 0.3731, 0.3401, 0.9219], ["O", 0.2905, 0.1613, 0.8032], ["Sm", 0.6572, 0.6358, 0.681], ["O", 0.7269, 0.153, 0.812], ["Sm", 0.5722, 0.8358, 0.7376], ["Al", 0.8169, 0.8799, 0.851], ["Al", 0.3676, 0.2765, 0.8341], ["O", 0.4612, 0.9719, 0.6467], ["O", 0.5614, 0.8736, 0.784], ["Al", 0.6651, 0.5304, 0.8227], ["O", 0.4786, 0.1029, 0.7613], ["O", 0.4901, 0.4611, 0.6489], ["O", 0.1409, 0.8385, 0.6509], ["O", 0.8426, 0.6748, 0.9646], ["Al", 0.3945, 0.1662, 0.735], ["O", 0.1333, 0.8872, 0.8061], ["O", 0.638, 0.623, 0.7373], ["Al", 0.1578, 0.8622, 0.7213], ["O", 0.9957, 0.9848, 0.9637], ["O", 0.1893, 0.3518, 0.9652], ["Al", 0.9772, 0.6714, 0.6708], ["Sm", 0.7186, 0.2976, 0.8488], ["O", 0.6548, 0.8122, 0.9624], ["O", 0.203, 0.1808, 0.6905], ["O", 0.4657, 0.197, 0.8512], ["O", 0.6376, 0.9816, 0.9227], ["O", 0.7271, 0.4252, 0.8048], ["Al", 0.0525, 0.1836, 0.6714], ["Al", 0.8976, 0.5237, 0.7896], ["O", 0.2322, 0.5525, 0.814], ["Al", 0.3161, 0.0192, 0.7883], ["Al", 0.9086, 0.9407, 0.7146], ["Al", 0.4539, 0.4823, 0.7381], ["O", 0.3299, 0.1328, 0.9648], ["O", 0.4306, 0.9842, 0.8108], ["Al", 0.4348, 0.9364, 0.6837], ["O", 0.761, 0.2758, 0.8992], ["O", 0.8034, 0.3475, 0.7131], ["Al", 0.6572, 0.2563, 0.6876], ["O", 0.1496, 0.8438, 0.9678], ["O", 0.6756, 0.3225, 0.6512], ["Sm", 0.4756, 0.6716, 0.8105], ["O", 0.3988, 0.5916, 0.7578], ["O", 0.4473, 0.9426, 0.9645], ["O", 0.7291, 0.8566, 0.701], ["O", 0.341, 0.6637, 0.6485], ["Al", 0.4949, 0.8256, 0.9414], ["O", 0.3326, 0.1612, 0.6483], ["O", 0.9196, 0.1, 0.6996], ["Al", 0.0259, 0.6963, 0.9428], ["Al", 0.6069, 0.114, 0.9065], ["Sm", 0.1662, 0.4346, 0.7683], ["Al", 0.2313, 0.3238, 0.895], ["Al", 0.257, 0.7415, 0.8896], ["O", 0.0181, 0.2245, 0.7866], ["Al", 0.779, 0.7058, 0.7635], ["O", 0.9041, 0.016, 0.8249], ["O", 0.6738, 0.8528, 0.649], ["O", 0.2148, 0.9877, 0.7514], ["Sm", 0.2216, 0.5522, 0.6879], ["Sm", 0.9968, 0.4075, 0.9156], ["O", 0.2508, 0.2828, 0.8595], ["Al", 0.3829, 0.315, 0.6772], ["O", 0.8513, 0.1901, 0.9614], ["O", 0.5139, 0.5224, 0.9637], ["O", 0.9277, 0.6128, 0.9107], ["O", 0.0156, 0.5374, 0.9617], ["Al", 0.7465, 0.0054, 0.6753], ["O", 0.857, 0.155, 0.6501], ["O", 0.9457, 0.4347, 0.7622], ["O", 0.8326, 0.5943, 0.6982], ["Al", 0.6032, 0.0595, 0.783], ["O", 0.0277, 0.025, 0.649], ["O", 0.0477, 0.2286, 0.9063], ["Sm", 0.8829, 0.0406, 0.9293]]}, "definitions": "The barrier for holes is the channel's valence edge less the insulator's, and that for electrons is the insulator's conduction edge less the channel's. By our own rule, the glass's valence edge passes over one filled level for every 20 anions, which in oxides usually puts it 0.2 to 0.7 eV under the highest, and with nitrogen can put it further. Its conduction edge passes over up to as many empty levels that are spread over fewer than ten atoms.", "run_times": ["r²SCAN and HSE06 on the channel's crystal in our DFT code (8 atoms): 8 s on 16 vCPUs (Intel Xeon).", "melt, quench and vibrations of the glass with PET-MAD, 6 runs (115 atoms): 1,378 to 2,561 s each on 4 vCPUs (AMD EPYC).", "r²SCAN relaxation of the glass in our DFT code, 6 runs (115 atoms): 91 to 213 s each on 16 vCPUs (AMD EPYC, Intel Xeon).", "levels of the glass in our DFT code, once with HSE06 and twice with dielectric-dependent PBE0, 6 runs (115 atoms): 148 to 347 s each on 16 vCPUs (AMD EPYC, Intel Xeon).", "melt and quench of the insulator on the channel with PET-MAD, 10 runs (290 atoms): 529 to 1,495 s each on 16 vCPUs (AMD EPYC, Intel Xeon).", "r²SCAN relaxation of the stack in our DFT code, 10 runs (386 atoms): 174 to 609 s each on 16 vCPUs (Intel Xeon)."]}